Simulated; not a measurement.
{"formula": "AuTeO4", "space_group": "Cmmm", "property": "relaxed structure and formation energy", "method": {"name": "r²SCAN+rVV10", "program": "dft", "known_error": "On layered crystals in our tests, it missed measured formation enthalpies by 0.08 eV per atom and volumes by 1.9% on average. Its competing phases and elements may have used any of our builds. Put on one zero, their energies agreed within 0.13 meV per atom in nine of ten, but about one magnetic run in fifty ended in another state."}, "notes": ["A learned potential took the relaxation's first steps, and DFT finished it. No distortion of lower symmetry was looked for, except any that an order of spins or orbitals brings, so the crystal may be unstable against one.", "The values with spin–orbit coupling rest on a further run, with no atom moved. All the others leave it out.", "The hull is built from a list of measured and predicted phases of these elements, in the same method. Most of those were relaxed by a learned potential and then loosely by DFT, which in a few left the potential's cell as it was.", "In our tests the cohesive energies of 22 transition metals missed by 0.4 eV per atom on average, and a compound carries its elements' errors in proportion.", "The states at the Fermi level are averaged over about 0.1 eV.", "A label such as O1 counts that element's sites, in the structure's order.", "The formation energy is relative to fcc Au, trigonal Te and O₂ molecules."], "structure": {"cell": {"a": 6.581, "b": 8.153, "c": 3.148}, "sites": [["Au", "2a", 0, 0, 0], ["Te", "2c", 0.5, 0, 0.5], ["O", "4h", 0.2014, 0, 0.5], ["O", "4i", 0, 0.3441, 0]], "relaxed_in": "r²SCAN+rVV10", "before_relaxation": {"source": "a guess, made by putting other elements into another crystal's structure, and relaxing or resizing it with learned potentials", "space_group": "Cmmm", "cell": {"a": 6.64, "b": 8.803, "c": 3.14}, "sites": [["Au", "2a", 0, 0, 0], ["Te", "2c", 0.5, 0, 0.5], ["O", "4h", 0.1955, 0, 0.5], ["O", "4i", 0, 0.3547, 0]]}}, "values": {"formation_energy_eV_per_atom": -0.535, "energy_above_hull_meV_per_atom": 189, "cohesive_energy_eV_per_atom": 3.49, "band_gap_eV": 0.0, "states_at_fermi_level_per_eV_per_atom": 0.37, "unenhanced_sommerfeld_coefficient_mJ_per_K2_per_mol_of_atoms": 0.87, "density_g_per_cm3": 7.64, "volume_Å3_per_atom": 14.08, "magnetic_order": "none", "formation_energy_with_spin_orbit_eV_per_atom": -0.528, "band_gap_with_spin_orbit_eV": 0.0, "states_at_fermi_level_with_spin_orbit_per_eV_per_atom": 0.42, "dimensions_of_bonding": 2, "is_polar": false, "nearest_neighbours_Å": {"Te–O": 1.96, "Au–O": 2.06}, "neighbours": {"Au": "6 O (4 at 2.06 and 2 at 2.81 Å) [AuO₄ square, angles 80 to 100°]", "Te": "6 O (2 at 1.96 and 4 at 2.02 Å) [TeO₆ octahedron, angles 78 to 102°]", "O1": "1 Te at 1.96 Å and 2 Au at 2.06 Å", "O2": "2 Te at 2.02 Å (102° apart) and 1 Au at 2.81 Å"}, "shortest_distances_of_other_pairs_Å": {"Au–Au": 3.15}, "lowest_mixture_of_other_formulas": [{"formula": "TeO3", "space_group": "R-3c", "share_of_atoms": 0.667, "formation_energy_eV_per_atom": -1.014, "structure_is_from": "the Materials Project"}, {"formula": "Au2O3", "space_group": "Fdd2", "share_of_atoms": 0.278, "formation_energy_eV_per_atom": -0.173, "structure_is_from": "the Materials Project"}, {"formula": "Au", "share_of_atoms": 0.056}], "energy_above_that_mixture_meV_per_atom": 189}, "notes_on_the_results": {"notes": ["Through its 6 O, Au shares edges with 2 Au, and corners with 8 Te. Through its 6 O, Te shares edges with 2 Te, and corners with 8 Au.", "The strongest bonds, judged by their lengths, form layers, and the shortest contact between those is Au–O at 2.81 Å.", "Another structure of this formula, one built by analogy with a form of CuTeO₄, in space group P2_1/c, lies 91 meV per atom below the crystal. That structure has a formation energy of −0.626 eV per atom and 13.0 Å³ per atom, and is listed with 24 atoms in its primitive cell. On its own mesh of k-points, that structure's gap is zero in r²SCAN+rVV10 (a full calculation may find another magnetic order, and a gap that differs by about 1 eV).", "No lower state came from starting with parallel or opposed spins."]}, "run_times": {"relaxation_and_ground_state": ["The learned potential PET-MAD, first guess at the structure, which DFT may not use (6 atoms): 11 s on 4 vCPUs (Intel Xeon).", "r²SCAN+rVV10 single point, 13 runs: from 7 s (6 atoms, 250 k-points, light settings) to 31 s (12 atoms, 128 k-points, spin-polarised, light settings) on 4 vCPUs (Intel Xeon), summing to 3.4 min.", "r²SCAN+rVV10 single point, 2 runs (12 atoms, 128 k-points, spin-polarised, light settings): 6 to 8 s each on 16 vCPUs.", "r²SCAN+rVV10 relaxation, 2 runs (6 atoms): 6 s (432 k-points, 8 steps) and 6 s (960 k-points, 4 steps) on 16 vCPUs (AMD EPYC).", "r²SCAN+rVV10 single point with band energies (6 atoms, 504 k-points, bands at 397 k-points): 4 s on 16 vCPUs (AMD EPYC).", "r²SCAN+rVV10 single point with density of states (6 atoms, 250 k-points, 2,000-point k-mesh for the density of states): 5 s on 16 vCPUs (AMD EPYC).", "r²SCAN+rVV10+SOC single point with density of states (6 atoms, 250 k-points, 2,000-point k-mesh for the density of states): 9 s on 16 vCPUs (AMD EPYC).", "Together these used 26 vCPU-minutes."]}}